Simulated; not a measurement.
{"formula": "HoNiB4", "space_group": "I4/mmm", "property": "surface energy and work function", "of": {"face": "(1 1 0)", "terminations": ["half a plane of B, with B at 0.41 Å and Ho at 0.59 Å beneath it as cut", "half a plane of B, with Ni at 0.85 Å beneath it as cut"]}, "method": {"name": "r²SCAN on a slab", "program": "our DFT code", "known_error": "In our r²SCAN tests, work functions were 0.2 eV too low on average and up to 0.7 (37 faces of 16 crystals), and five elements' mean surface energies within 21% of measurement; compounds' are untested."}, "notes": ["The slab has no spin, so any moment that Ni would take up at the face is left out.", "The surface stress is rough: in our test on one face of a metal, it went from 0.8 to 1.9 N/m with the mesh and the thickness.", "The cut leaves half of one plane on each side, and a face that ends in a whole plane can have very different values.", "The cut breaks 35.7 Ho–B (2.75 to 2.86 Å), 15.6 Ni–B (2.06 to 2.17 Å), 8.9 Ho–Ni (2.94 Å) and 6.7 B–B (1.67 to 1.74 Å) bonds per nm², for the two new faces together.", "The slab's two sides differ, so its energy and stress are their means, and any pair of numbers is in the order of the terminations.", "The slab is bare and stoichiometric. A learned potential (PET-OMat) chose its cut and starting positions, from which r²SCAN relaxed it, with its middle held. A reconstruction may have been missed, and no other thickness was tried.", "The remaining notes are on the crystal's structure and ground state.", "Ho is calculated as trivalent, with its 4f electrons held in the core, so their moment and levels are left out. Its PAW file is pslibrary's, regenerated with an added f projector that was set by agreement with VASP."], "structure": {"cell": {"a": 7.482, "c": 8.476}, "sites": [["Ho", "4d", 0, 0.5, 0.25], ["Ho", "4e", 0, 0, 0.2961], ["Ni", "8i", 0.2276, 0, 0], ["B", "16l", 0.2238, 0.3883, 0], ["B", "16m", 0.2327, 0.2327, 0.1526]], "relaxed_in": "r²SCAN", "starting_structure": "a calculated one from the Materials Project", "slab": {"atoms": 96, "thickness_A": 10.6, "surface_cell": {"a": 6.78, "b": 13.56, "gamma": 77.4}}}, "values": {"mean_surface_energy_J_per_m2": 2.54, "work_function_eV": [3.82, 4.86], "mean_tensile_surface_stress_averaged_over_directions_N_per_m": 2.2, "outer_atoms_move_out_from_slab_middle_A": [{"B": -0.1}, {"B": -0.19}]}, "ground_state": {"method": "r²SCAN", "program": "our DFT code", "energy_above_hull_meV_per_atom": 0, "magnetic_order_without_4f_moments": "none"}, "notes_on_the_results": {"notes": ["Another cut of this face gives 2.58 J/m², as the mean of its two sides."]}, "run_times": {"this_property": ["The learned potential PET-OMat, first guess at the structure, which DFT may not use (24 atoms): 8 s on 4 vCPUs (AMD EPYC).", "The learned potential PET-OMat, screening and relaxations of candidate slabs, 4 runs: from 2.4 min (at most 112 atoms, 1 face) to 5.5 min (at most 112 atoms, 7 faces) on 16 vCPUs (AMD EPYC), summing to 16 min.", "Our DFT code, r²SCAN relaxation in a fixed cell, 5 runs (cell with vacuum): from 33 s (48 atoms, 36 k-points, 6 steps) to 2.5 min (96 atoms, 18 k-points, 8 steps) on 16 vCPUs (AMD EPYC), summing to 6.1 min.", "Our DFT code, r²SCAN single point, 9 runs: from 26 s (24 atoms, 768 k-points) to 2.0 min (96 atoms, 32 k-points, cell with vacuum) on 16 vCPUs (AMD EPYC), summing to 11 min.", "Together these used 8.9 vCPU-hours.", "These runs were for 5 cuts of its faces together."]}}